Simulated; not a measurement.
{"material": "amorphous SiO₂/largely crystalline HfO₂ with an oxide layer of 50% Dy and 50% Pr", "family": "dipole layers between amorphous silica and largely crystalline hafnia", "design": {"dopant": "Pr", "codopant": "Dy", "share": 50}, "added_cations_1e14_per_cm2": {"Dy": 3.63, "Pr": 3.63}, "method": "Learned potentials made this structure. NEP89 quenched the two films, and PET-MAD relaxed them, and then, with every mass set to 25 u, melted the middle of the stack at 5000 K, held it at 3200 K for 4.5 ps, cooled it to 1400 K in 9 ps and then to 100 K, and relaxed it. r²SCAN in our DFT code at 500 eV (PAW, Γ point, dipole correction) then relaxed it for up to 12 steps, towards 0.12 eV/Å. Atoms tagged 0 stayed where the potentials put them, and those tagged 2 moved as one body. The undoped stacks' and crystalline oxides' values were calculated beforehand in our DFT code, with the same PAW files. A threshold shift is the vacuum step of a blank, which is the same stack with a layer of HfO₂, less this stack's. The learned potential is poor for open 4f shells, so it melted Y in place of Dy, and only the DFT relaxation tells the two apart. There Dy is trivalent, with its 4f electrons held in the core, so their levels are left out of the gap. The learned potential is poor for open 4f shells, so it melted La in place of Pr, and only the DFT relaxation tells the two apart. There Pr is trivalent, with its 4f electrons held in the core, so their levels are left out of the gap.", "check_against_measurements": "This method missed its check: for six elements, differences between mean shifts were 0.32 V off, where 0.25 was allowed and predicting no change gives 0.44. That supports a large change's direction, and not its size. The other quantities are unchecked. Measured with Dy alone, in other stacks: about −0.25 V from a 1 nm cap, of which an unknown share reached the interface (Van Elshocht et al., Journal of Vacuum Science and Technology B 27, 209, 2009). No measured shift was compared for Pr.", "limits": "There is no silicon channel, gate metal or fixed charge, and the layer was put at the interface by hand. The potentials have no explicit long-range electrostatics. PET-MAD's energies favour large dipoles more than r²SCAN's do, so it probably exaggerates differences between layers. The slab's free faces can set its gap. The melt's height is fixed by an assumed volume for each oxide, which the added thickness mostly repeats.", "note": "This is one small glass. Its step scatters from glass to glass by 0.6 to 1.2 V, depending on the layer, so only the mean of many is a prediction. A state's shares are as our DFT code divides it among the atoms, and another division would give other shares.", "caution": "Some of these results are doubtful; see the notes after them.", "zero_of_the_shifts": "The blank only adds HfO₂ to HfO₂, which should shift nothing, yet its vacuum step lies 0.26 ± 0.05 V from that of the stack with no layer, for an unknown cause. So the zero of these shifts is unsure by about that much, and those from the blank were mostly more negative than the measured ones.", "threshold_shift_of_all_cells_V": {"mean": -0.549, "standard_error": 0.068, "cells": 128, "mean_from_the_stack_with_no_layer": -0.284}, "r2SCAN": {"vacuum_step_hafnia_less_silica_eV": -1.192, "slab_gap_eV": 4.291, "highest_filled_state_shares": {"O": 0.93, "Si": 0.01, "Hf": 0.01, "Pr": 0.03, "Dy": 0.02}, "lowest_empty_state_shares": {"O": 0.4, "Si": 0.0, "Hf": 0.6, "Pr": 0.0, "Dy": 0.0}, "threshold_shift_V": 0.645, "largest_force_left_eV_per_angstrom": 0.076, "dopants": {"Dy": {"effective_coordination_number": 5.62, "oxygen_bond_angstrom": 2.265, "share_of_its_oxygens_on_Si": 0.65, "share_of_its_oxygens_on_Hf": 0.35}, "Pr": {"effective_coordination_number": 6.25, "oxygen_bond_angstrom": 2.444, "share_of_its_oxygens_on_Si": 0.38, "share_of_its_oxygens_on_Hf": 0.62}}, "Si_O_Si_bridges": 40, "oxygens_on_one_Si": 16, "O_O_bonds": 0}, "structure_from_the_learned_potentials": {"cell_angstrom": [10.5, 10.5, 29.0], "elements": "O O Si Si O O O O O Si O O O Si Si Si O O Si O Si O O Si O Si O Si O O O O O O O Si Si O Si O Si Si Si O O O Si Si O Si O O O O Si O O Si O O O O O O Si O O O O O Si O Hf O O O O Hf Hf Hf O O O O O Hf O Hf O Hf O O O O Hf Hf O O Hf O O O Hf Hf Hf O O O O Hf O O Hf O O Hf Hf O O O O O O O O Hf O Hf O O O O Hf O O O Hf Hf O Hf O O Hf O O O O Pr O Pr O Dy Dy Pr Pr O O O O O O O Dy Dy", "tags": "01011100010100111110101100111011011000000010000101000001101110110101001122121222111121212111222212121112122211222112112212211112111212212221121211111111111111111111", "positions_angstrom": [[4.548, 9.423, 6.149], [9.57, 3.556, 9.315], [1.286, 8.733, 8.758], [0.118, 3.512, 10.525], [1.108, 9.066, 17.573], [3.806, 2.037, 10.857], [8.358, 1.677, 8.319], [8.595, 7.397, 7.613], [8.01, 4.345, 7.424], [5.276, 5.68, 9.742], [7.079, 8.586, 5.66], [0.889, 2.085, 10.696], [4.397, 6.359, 8.536], [4.321, 5.8, 7.04], [6.734, 0.766, 13.113], [8.786, 1.803, 15.279], [8.085, 8.653, 9.982], [0.757, 6.75, 11.746], [0.295, 6.314, 10.262], [0.946, 1.65, 8.301], [8.141, 7.192, 9.23], [2.76, 8.645, 8.071], [5.949, 1.467, 9.547], [1.547, 8.04, 16.291], [8.089, 6.135, 5.433], [7.242, 4.876, 6.08], [9.535, 0.368, 10.1], [4.637, 2.453, 9.526], [7.903, 1.672, 13.882], [6.336, 0.711, 5.177], [6.748, 6.347, 9.481], [4.722, 6.036, 11.226], [6.229, 2.314, 7.217], [10.03, 3.85, 11.99], [5.818, 5.587, 13.672], [0.662, 1.818, 6.69], [0.393, 9.435, 6.083], [3.767, 2.085, 8.151], [6.037, 2.273, 5.619], [2.039, 2.406, 6.115], [8.977, 3.139, 7.888], [6.831, 1.205, 8.217], [0.554, 0.818, 9.704], [0.237, 0.528, 5.784], [6.647, 10.227, 7.596], [4.456, 2.57, 5.478], [3.451, 2.866, 6.734], [8.651, 9.832, 11.012], [1.895, 8.942, 5.642], [4.592, 6.307, 12.849], [9.952, 2.892, 6.606], [6.951, 3.549, 5.108], [3.434, 4.455, 7.016], [9.718, 8.455, 5.49], [8.378, 7.651, 6.025], [5.139, 4.034, 9.581], [1.06, 4.83, 10.168], [3.227, 8.516, 6.497], [9.556, 9.28, 12.188], [4.746, 7.903, 13.191], [3.375, 0.562, 13.332], [3.613, 6.975, 6.169], [3.015, 3.039, 13.163], [3.21, 5.856, 13.552], [6.135, 9.835, 6.099], [9.175, 6.222, 10.069], [0.512, 7.299, 8.935], [7.379, 0.11, 11.752], [0.296, 9.447, 7.696], [5.799, 5.492, 6.473], [3.918, 1.866, 12.49], [1.398, 9.908, 9.901], [1.512, 0.196, 22.363], [5.347, 8.951, 21.884], [1.159, 7.215, 20.225], [0.144, 0.2, 23.836], [6.124, 10.114, 14.083], [9.349, 1.946, 23.463], [1.511, 7.196, 22.362], [9.349, 8.945, 23.466], [0.992, 8.986, 15.031], [9.284, 3.86, 20.013], [4.133, 0.556, 19.489], [8.751, 8.514, 15.169], [5.392, 7.199, 23.842], [10.352, 4.933, 16.151], [8.204, 0.196, 23.891], [5.18, 5.353, 19.683], [2.624, 1.946, 22.079], [10.448, 5.53, 19.698], [3.585, 8.688, 18.853], [3.541, 3.434, 16.738], [0.144, 7.199, 23.836], [8.204, 3.697, 23.89], [4.096, 8.945, 23.467], [6.76, 7.197, 22.368], [6.343, 5.112, 18.076], [0.096, 5.452, 21.878], [5.245, 9.117, 19.719], [7.872, 1.947, 22.08], [6.074, 7.236, 15.992], [9.154, 9.271, 17.929], [7.909, 3.705, 18.572], [1.511, 3.697, 22.362], [7.887, 0.369, 18.517], [8.203, 7.196, 23.892], [5.392, 0.198, 23.84], [7.873, 5.448, 22.079], [3.666, 5.619, 18.434], [5.381, 2.02, 19.833], [7.874, 8.946, 22.08], [5.392, 3.698, 23.842], [4.096, 5.446, 23.468], [0.936, 4.837, 17.999], [1.32, 3.665, 20.247], [4.097, 1.945, 23.469], [9.834, 9.797, 16.098], [6.075, 7.212, 20.024], [0.097, 8.951, 21.879], [5.346, 5.451, 21.884], [9.313, 0.184, 19.981], [0.144, 3.698, 23.834], [2.951, 3.697, 23.89], [8.83, 3.401, 15.576], [9.202, 2.072, 18.262], [0.098, 1.937, 19.722], [1.309, 3.989, 15.212], [6.761, 0.196, 22.368], [6.591, 0.286, 20.276], [6.628, 2.051, 18.262], [3.255, 0.115, 16.434], [2.952, 0.196, 23.89], [2.64, 10.38, 18.345], [0.096, 1.951, 21.877], [2.625, 8.947, 22.076], [1.32, 0.036, 20.08], [9.348, 5.446, 23.464], [6.76, 3.697, 22.368], [5.345, 1.952, 21.884], [2.595, 3.792, 18.454], [6.492, 9.353, 18.189], [2.951, 7.196, 23.889], [10.409, 8.844, 19.725], [2.624, 5.447, 22.078], [5.566, 1.879, 12.771], [8.953, 5.222, 17.696], [6.604, 3.773, 20.253], [7.588, 7.283, 17.747], [9.207, 7.182, 19.627], [2.306, 1.97, 15.326], [8.192, 0.66, 16.323], [1.448, 4.715, 13.089], [10.144, 7.711, 13.427], [4.385, 5.665, 16.081], [8.119, 4.643, 13.177], [10.058, 5.55, 14.218], [8.189, 6.803, 12.903], [10.304, 1.138, 15.182], [0.488, 6.849, 16.379], [1.624, 1.861, 18.232], [3.076, 7.712, 15.985], [4.068, 3.524, 19.844], [6.834, 7.916, 14.083], [3.991, 9.445, 14.64]]}, "structure_after_r2SCAN": {"cell_angstrom": [10.5, 10.5, 29.0], "elements": "O O Si Si O O O O O Si O O O Si Si Si O O Si O Si O O Si O Si O Si O O O O O O O Si Si O Si O Si Si Si O O O Si Si O Si O O O O Si O O Si O O O O O O Si O O O O O Si O Hf O O O O Hf Hf Hf O O O O O Hf O Hf O Hf O O O O Hf Hf O O Hf O O O Hf Hf Hf O O O O Hf O O Hf O O Hf Hf O O O O O O O O Hf O Hf O O O O Hf O O O Hf Hf O Hf O O Hf O O O O Pr O Pr O Dy Dy Pr Pr O O O O O O O Dy Dy", "tags": "01011100010100111110101100111011011000000010000101000001101110110101001122121222111121212111222212121112122211222112112212211112111212212221121211111111111111111111", "positions_angstrom": [[4.548, 9.423, 6.149], [9.618, 3.544, 9.295], [1.286, 8.733, 8.758], [0.187, 3.497, 10.486], [1.235, 9.356, 17.215], [3.795, 2.087, 10.772], [8.358, 1.677, 8.319], [8.595, 7.397, 7.613], [8.01, 4.345, 7.424], [5.322, 5.682, 9.684], [7.079, 8.586, 5.66], [0.954, 2.074, 10.689], [4.397, 6.359, 8.536], [4.321, 5.8, 7.04], [6.9, 1.078, 12.817], [8.952, 2.136, 14.891], [8.161, 8.644, 9.974], [0.882, 6.83, 11.615], [0.338, 6.287, 10.207], [0.946, 1.65, 8.301], [8.189, 7.182, 9.225], [2.76, 8.645, 8.071], [5.948, 1.476, 9.53], [1.695, 8.395, 15.898], [8.089, 6.135, 5.433], [7.242, 4.876, 6.08], [9.619, 0.35, 10.024], [4.666, 2.481, 9.478], [8.108, 2.023, 13.464], [6.336, 0.711, 5.177], [6.79, 6.354, 9.456], [4.723, 6.056, 11.126], [6.229, 2.314, 7.217], [10.131, 3.887, 11.932], [5.97, 5.817, 13.484], [0.662, 1.818, 6.69], [0.393, 9.435, 6.083], [3.767, 2.085, 8.151], [6.037, 2.273, 5.619], [2.039, 2.406, 6.115], [8.977, 3.139, 7.888], [6.831, 1.205, 8.217], [0.63, 0.816, 9.696], [0.237, 0.528, 5.784], [6.647, 10.227, 7.596], [4.456, 2.57, 5.478], [3.451, 2.866, 6.734], [8.675, 9.902, 10.934], [1.895, 8.942, 5.642], [4.719, 6.535, 12.685], [9.952, 2.892, 6.606], [6.951, 3.549, 5.108], [3.434, 4.455, 7.016], [9.718, 8.455, 5.49], [8.378, 7.651, 6.025], [5.22, 4.042, 9.517], [1.128, 4.82, 10.108], [3.227, 8.516, 6.497], [9.386, 9.437, 12.275], [4.926, 8.14, 12.862], [3.643, 0.771, 13.298], [3.613, 6.975, 6.169], [3.186, 3.25, 13.002], [3.36, 6.101, 13.46], [6.135, 9.835, 6.099], [9.214, 6.167, 10.03], [0.512, 7.299, 8.935], [7.405, 0.315, 11.459], [0.296, 9.447, 7.696], [5.799, 5.492, 6.473], [4.07, 2.041, 12.379], [1.453, 9.901, 9.899], [1.706, 0.624, 21.863], [5.54, 9.378, 21.384], [1.314, 7.632, 19.733], [0.337, 0.628, 23.336], [6.41, 10.448, 13.849], [9.543, 2.374, 22.963], [1.705, 7.624, 21.862], [9.543, 9.372, 22.966], [1.131, 9.396, 14.688], [9.46, 4.242, 19.504], [4.318, 0.94, 19.06], [8.858, 8.664, 14.994], [5.586, 7.627, 23.342], [10.513, 5.234, 15.801], [8.397, 0.624, 23.391], [5.373, 5.773, 19.182], [2.818, 2.374, 21.579], [10.583, 5.962, 19.228], [3.75, 9.03, 18.509], [3.746, 3.762, 16.339], [0.338, 7.627, 23.336], [8.397, 4.124, 23.39], [4.29, 9.372, 22.967], [6.954, 7.624, 21.868], [6.486, 5.546, 17.514], [0.29, 5.88, 21.378], [5.447, 9.524, 19.249], [8.066, 2.374, 21.579], [6.067, 7.883, 15.501], [9.287, 9.663, 17.518], [8.074, 4.114, 18.055], [1.705, 4.124, 21.862], [8.045, 0.793, 18.052], [8.397, 7.623, 23.392], [5.586, 0.626, 23.34], [8.066, 5.875, 21.578], [3.826, 6.022, 17.998], [5.547, 2.435, 19.334], [8.068, 9.373, 21.58], [5.586, 4.126, 23.342], [4.29, 5.873, 22.968], [1.143, 5.33, 17.574], [1.5, 4.068, 19.761], [4.29, 2.373, 22.968], [9.946, 10.109, 15.689], [6.286, 7.625, 19.506], [0.291, 9.378, 21.379], [5.54, 5.879, 21.384], [9.487, 0.63, 19.503], [0.337, 4.125, 23.334], [3.145, 4.125, 23.39], [8.875, 3.723, 15.263], [9.37, 2.485, 17.747], [0.255, 2.36, 19.228], [1.428, 4.194, 14.963], [6.955, 0.623, 21.868], [6.787, 0.722, 19.784], [6.784, 2.468, 17.757], [3.487, 0.392, 16.177], [3.145, 0.624, 23.39], [2.797, 10.698, 18.025], [0.29, 2.379, 21.377], [2.819, 9.374, 21.576], [1.482, 0.465, 19.653], [9.542, 5.874, 22.964], [6.954, 4.124, 21.868], [5.539, 2.379, 21.384], [2.768, 4.193, 18.005], [6.638, 9.797, 17.692], [3.144, 7.624, 23.389], [10.538, 9.234, 19.262], [2.818, 5.874, 21.577], [5.727, 2.18, 12.508], [9.122, 5.683, 17.283], [6.792, 4.199, 19.732], [7.711, 7.743, 17.191], [9.344, 7.604, 19.16], [2.448, 2.155, 15.062], [8.318, 0.976, 15.87], [1.632, 4.88, 12.885], [10.337, 7.822, 13.313], [4.568, 6.002, 15.706], [8.211, 4.803, 12.97], [10.184, 5.698, 13.894], [8.399, 6.964, 12.647], [10.465, 1.497, 14.816], [0.672, 7.171, 15.736], [1.777, 2.245, 17.75], [3.221, 8.027, 15.678], [4.254, 3.938, 19.369], [7.07, 8.278, 13.585], [4.44, 9.637, 14.62]]}, "notes_on_the_results": {"known_limit": "Where our DFT code holds a lanthanide's 4f shell in the core, it uses pslibrary's PAW files with an added f projector. That projector was set by agreement with VASP, so a repeat in VASP isn't wholly independent. "}, "run_times": ["melt and quench of 2 cells with the learned potential PET-MAD, 64 runs (164 atoms): 3,172 to 6,674 s each on 4 vCPUs (AMD EPYC, Intel Xeon).", "r²SCAN relaxation in our DFT code, 128 runs (164 atoms): 151 to 1,107 s each on 16 vCPUs (AMD EPYC, Intel Xeon).", "HSE06 single point in our DFT code, 4 runs (164 atoms): 592 to 872 s each on 16 vCPUs (AMD EPYC, Intel Xeon)."]}